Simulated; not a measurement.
{"formula": "Ba2BiInO6", "space_group": "Pn-3", "property": "relaxed structure and formation energy", "method": {"name": "r²SCAN", "program": "dft", "known_error": "On oxides and halides in our tests, it missed measured formation enthalpies by 0.07 eV per atom and volumes by 1% on average. Its competing phases and elements may have used any of our builds. Put on one zero, their energies agreed within 0.13 meV per atom in nine of ten, but about one magnetic run in fifty ended in another state."}, "notes": ["A learned potential took the relaxation's first steps, and DFT finished it. No distortion of lower symmetry was looked for, except any that an order of spins or orbitals brings, so the crystal may be unstable against one.", "The values with spin–orbit coupling rest on a further run, with no atom moved. All the others leave it out. In our tests on four compounds of Pb, formation energies lay 0.12 eV per atom below measured enthalpies on average without the coupling, and 0.03 below with it.", "The hull is built from a list of measured and predicted phases of these elements, in the same method. Most of those were relaxed by a learned potential and then loosely by DFT, which in a few left the potential's cell as it was.", "Without spin–orbit coupling, which lowers free atoms of Tl, Pb, Bi and Po, the cohesive energy is too high.", "A label such as Ba1 counts that element's sites, in the structure's order.", "The formation energy is relative to bcc Ba, rhombohedral Bi, tetragonal In and O₂ molecules.", "The relaxed crystal is itself among the listed phases, one from the Materials Project.", "The gap of an oxide of Zn, Cd, In or tetravalent Sn in r²SCAN is often half the real one."], "caution": "Some of these results are doubtful; see the notes after them.", "structure": {"origin_choice": 2, "cell": {"a": 8.465}, "sites": [["Ba", "2a", 0.25, 0.25, 0.25], ["Ba", "6d", 0.25, 0.75, 0.75], ["Bi", "4b", 0, 0, 0], ["In", "4c", 0.5, 0.5, 0.5], ["O", "24h", 0.0123, 0.513, 0.7469]], "relaxed_in": "r²SCAN", "before_relaxation": {"source": "a calculated one from the Materials Project", "space_group": "Pn-3", "origin_choice": 2, "cell": {"a": 8.618}, "sites": [["Ba", "2a", 0.25, 0.25, 0.25], ["Ba", "6d", 0.25, 0.75, 0.75], ["Bi", "4b", 0, 0, 0], ["In", "4c", 0.5, 0.5, 0.5], ["O", "24h", 0.0213, 0.5237, 0.7478]]}}, "values": {"formation_energy_eV_per_atom": -2.137, "energy_above_hull_meV_per_atom": 0, "cohesive_energy_eV_per_atom": 4.72, "band_gap_eV": 0.46, "gap_is_direct": true, "least_direct_gap_eV": 0.46, "density_g_per_cm3": 7.6, "volume_Å3_per_atom": 15.17, "magnetic_order": "none", "formation_energy_with_spin_orbit_eV_per_atom": -2.089, "band_gap_with_spin_orbit_eV": 0.47, "least_direct_gap_with_spin_orbit_eV": 0.47, "dimensions_of_bonding": 3, "is_polar": false, "nearest_neighbours_Å": {"Bi–O": 2.1, "In–O": 2.15, "Ba–O": 2.84}, "neighbours": {"Ba1": "12 O at 2.99 Å [BaO₁₂ cuboctahedron]", "Ba2": "12 O (4 at 2.84, 4 at 3.00 and 4 at 3.14 Å) [BaO₁₂ cuboctahedron]", "Bi": "6 O at 2.10 Å [BiO₆ octahedron]", "In": "6 O at 2.15 Å [InO₆ octahedron]", "O": "1 Bi at 2.10 Å, 1 In at 2.15 Å (Bi–O–In 172°) and 4 Ba at 2.84 to 3.14 Å"}, "shortest_distances_of_other_pairs_Å": {"Ba–Bi": 3.67, "Ba–In": 3.67}, "lowest_mixture_of_other_formulas": [{"formula": "Ba3Bi2InO9", "space_group": "P-3m1", "share_of_atoms": 0.667, "formation_energy_eV_per_atom": -2.09, "structure_is_from": "Alexandria"}, {"formula": "Ba4BiInO8", "space_group": "Cmmm", "share_of_atoms": 0.156, "formation_energy_eV_per_atom": -2.369, "structure_is_by_analogy": true}, {"formula": "In2O3", "space_group": "Ia-3", "share_of_atoms": 0.111, "formation_energy_eV_per_atom": -1.851, "structure_is_from": "the Materials Project"}, {"formula": "BaO2", "space_group": "I4/mmm", "share_of_atoms": 0.067, "formation_energy_eV_per_atom": -2.087, "structure_is_from": "the Materials Project"}], "energy_above_that_mixture_meV_per_atom": -30}, "notes_on_the_results": {"notes": ["With a gap as narrow as this crystal's, r²SCAN can put the wrong valley lowest, as it does in Ge.", "Through its 12 O, each Ba shares faces with 6 Ba, 4 Bi and 4 In, and corners with 12 Ba. Through its 6 O, Bi shares faces with 8 Ba, and corners with 6 In. Through its 6 O, In shares faces with 8 Ba, and corners with 6 Bi.", "Another structure of this formula, one from the Materials Project in space group Fm-3m, lies 1 meV per atom above the crystal, which counts as a tie, and has nearly the same volume.", "No moments survive from a start with parallel spins.", "The band gap is direct, at Γ.", "Spin–orbit coupling changes the gap by at most a third, and on average narrows the direct gaps by under a third of the least one, so the bands are taken not to be inverted by it. Its band edges weren't searched for again with spin–orbit coupling, so its gap with that may be too wide."]}, "run_times": {"relaxation_and_ground_state": ["The learned potential PET-MAD, first guess at the structure, which DFT may not use (40 atoms): 12 s on 4 vCPUs (AMD EPYC).", "r²SCAN single point, 2 runs (40 atoms): 11 s (3×3×3 k-mesh, spin-polarised) and 11 s (5×5×5 k-mesh) on 16 vCPUs (AMD EPYC).", "r²SCAN single point (40 atoms, 3×3×3 k-mesh): 16 s on 4 vCPUs (AMD EPYC).", "r²SCAN relaxation (40 atoms, 32 k-points, 5 steps): 14 s on 16 vCPUs (AMD EPYC).", "r²SCAN single point with band energies, 2 runs (40 atoms, 54 k-points): 7 s (bands at 2 k-points) and 20 s (bands at 32 k-points) on 16 vCPUs (AMD EPYC).", "r²SCAN+SOC single point with band energies (40 atoms, 3×3×3 k-mesh, bands at 8 k-points): 25 s on 16 vCPUs (AMD EPYC).", "Together these used 25 vCPU-minutes."]}}